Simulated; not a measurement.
{"formula": "ScRu2Al", "space_group": "P4/mmm", "property": "surface energy and work function", "of": {"face": "(0 0 1)", "termination": "half a plane of Ru, with ScAl at 1.57 Å beneath it as cut"}, "method": {"name": "r²SCAN on a slab", "program": "dft", "known_error": "In our r²SCAN tests, work functions were 0.2 eV too low on average and up to 0.7 (37 faces of 16 crystals), and five elements' mean surface energies within 21% of measurement; compounds' are untested."}, "notes": ["The surface stress is rough: in our test on one face of a metal, it went from 0.8 to 1.9 N/m with the mesh and the thickness.", "The cut leaves half of one plane on each side, and a face that ends in a whole plane can have very different values.", "The slab is bare and stoichiometric. A learned potential (PET-OMat) chose its cut and starting positions, from which r²SCAN relaxed it. A reconstruction may have been missed, and no other thickness was tried."], "caution": "The crystal's structure or ground state is in some doubt; see the notes after the results.", "structure": {"cell": {"a": 4.336, "c": 3.136}, "sites": [["Sc", "1a", 0, 0, 0], ["Ru", "2e", 0, 0.5, 0.5], ["Al", "1c", 0.5, 0.5, 0]], "relaxed_in": "r²SCAN", "starting_structure": "a calculated one from the Alexandria database", "slab": {"atoms": 40, "thickness_A": 15.7, "surface_cell": {"a": 4.34, "b": 8.67, "gamma": 90.0}}}, "values": {"surface_energy_J_per_m2": 2.29, "work_function_eV": 4.23, "tensile_surface_stress_averaged_over_directions_N_per_m": -1.4, "outer_atoms_move_out_from_slab_middle_A": {"Ru": {"least": -0.2, "greatest": 0.1}}}, "ground_state": {"method": "r²SCAN", "program": "dft", "energy_above_hull_meV_per_atom": 8, "magnetic_order": "none"}, "notes_on_the_results": {"notes": ["The cut breaks 21.3 Ru–Al (2.68 Å), 21.3 Ru–Ru (3.07 to 3.14 Å), 21.3 Sc–Ru (2.68 Å), 5.3 Al–Al (3.14 Å) and 5.3 Sc–Sc (3.14 Å) bonds per nm², for the two new faces together.", "Another cut of this face gives 2.24 J/m², as the mean of its two sides.", "The remaining notes are on the crystal's structure and ground state.", "Learned potentials relaxed some other structures of this formula and put them higher, and DFT didn't calculate them, so one may still be lower."]}, "run_times": {"this_property": ["The learned potential PET-OMat, first guess at the structure, which DFT may not use (4 atoms): 11 s on 4 vCPUs (Intel Xeon).", "The learned potential PET-OMat, screening and relaxations of candidate slabs, 3 runs (at most 112 atoms): from 29 s (1 face) to 1.7 min (13 faces) on 16 vCPUs (AMD EPYC), summing to 2.7 min.", "r²SCAN relaxation in a fixed cell, 4 runs (cell with vacuum): from 44 s (28 atoms, 49 k-points, 5 steps) to 97 s (20 atoms, 81 k-points, 6 steps) on 16 vCPUs, summing to 4.0 min.", "r²SCAN single point, 5 runs: from 17 s (8 atoms, 1,911 k-points) to 77 s (28 atoms, 121 k-points, cell with vacuum) on 16 vCPUs, summing to 3.9 min.", "r²SCAN single point, 3 runs (4 atoms): from 13 s (3,549 k-points) to 35 s (3,630 k-points) on 4 vCPUs (Intel Xeon), summing to 69 s.", "Together these used 2.9 vCPU-hours.", "These runs were for 4 cuts of its faces together."]}}